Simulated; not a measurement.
{"formula": "K2CaTa2O7", "space_group": "I4/mmm", "property": "relaxed structure and formation energy", "method": {"name": "r²SCAN", "program": "dft", "known_error": "On oxides and halides in our tests, it missed measured formation enthalpies by 0.07 eV per atom and volumes by 1% on average. Its competing phases and elements may have used any of our builds. Put on one zero, their energies agreed within 0.13 meV per atom in nine of ten, but about one magnetic run in fifty ended in another state."}, "notes": ["A learned potential took the relaxation's first steps, and DFT finished it. No distortion of lower symmetry was looked for, except any that an order of spins or orbitals brings, so the crystal may be unstable against one.", "The values with spin–orbit coupling rest on a further run, with no atom moved. All the others leave it out.", "The hull is built from a list of measured and predicted phases of these elements, in the same method. Most of those were relaxed by a learned potential and then loosely by DFT, which in a few left the potential's cell as it was.", "In our tests the cohesive energies of 22 transition metals missed by 0.4 eV per atom on average, and a compound carries its elements' errors in proportion.", "A label such as O1 counts that element's sites, in the structure's order.", "The formation energy is relative to bcc K, fcc Ca, bcc Ta and O₂ molecules.", "Our list of phases has no other structure of this formula, so none was compared.", "The gap in r²SCAN is typically 20 to 30% too narrow, by our tests."], "values": {"formation_energy_eV_per_atom": -2.971, "energy_above_hull_meV_per_atom": 9, "cohesive_energy_eV_per_atom": 6.27, "band_gap_eV": 2.59, "gap_is_direct": false, "least_direct_gap_eV": 3.06, "density_g_per_cm3": 5.8, "volume_Å3_per_atom": 14.14, "magnetic_order": "none", "formation_energy_with_spin_orbit_eV_per_atom": -2.969, "band_gap_with_spin_orbit_eV": 2.58, "least_direct_gap_with_spin_orbit_eV": 3.0, "dimensions_of_bonding": 3, "is_polar": false, "nearest_neighbours_Å": {"Ta–O": 1.86, "Ca–O": 2.7, "K–O": 2.73}, "neighbours": {"K": "9 O (1 at 2.73, 4 at 2.81 and 4 at 3.07 Å)", "Ca": "12 O (8 at 2.70 and 4 at 2.80 Å) [CaO₁₂ cuboctahedron]", "Ta": "6 O (1 at 1.86, 4 at 1.99 and 1 at 2.06 Å) [TaO₆ octahedron, uneven bonds, angles 84 to 96°]", "O1": "2 Ta at 2.06 Å (180° apart) and 4 Ca at 2.80 Å", "O2": "1 Ta at 1.86 Å and 5 K (1 at 2.73 and 4 at 2.81 Å)", "O3": "2 Ta at 1.99 Å (167° apart), 2 Ca at 2.70 Å and 2 K at 3.07 Å"}, "shortest_distances_of_other_pairs_Å": {"Ca–Ta": 3.48, "K–Ta": 3.51, "K–K": 3.73, "Ca–Ca": 3.96, "Ta–Ta": 3.96}, "lowest_mixture_of_other_formulas": [{"formula": "KTaO3", "space_group": "Pm-3m", "share_of_atoms": 0.521, "formation_energy_eV_per_atom": -2.928, "structure_is_from": "the Materials Project"}, {"formula": "Ca4Ta2O9", "space_group": "P2_1/c", "share_of_atoms": 0.312, "formation_energy_eV_per_atom": -3.342, "structure_is_from": "the Materials Project"}, {"formula": "K3TaO4", "space_group": "P-1", "share_of_atoms": 0.167, "formation_energy_eV_per_atom": -2.459, "structure_is_by_analogy": true}], "energy_above_that_mixture_meV_per_atom": 9}, "structure": {"cell": {"a": 3.958, "c": 21.664}, "sites": [["K", "4e", 0, 0, 0.1932], ["Ca", "2a", 0, 0, 0], ["Ta", "4e", 0, 0, 0.4048], ["O", "2b", 0, 0, 0.5], ["O", "4e", 0, 0, 0.319], ["O", "8g", 0, 0.5, 0.0851]], "relaxed_in": "r²SCAN", "before_relaxation": {"source": "a calculated one, made by putting other elements into a structure from the Materials Project or the Crystallography Open Database and relaxing it with the learned potential PET-OMat", "space_group": "I4/mmm", "cell": {"a": 3.995, "c": 21.959}, "sites": [["K", "4e", 0, 0, 0.1933], ["Ca", "2a", 0, 0, 0], ["Ta", "4e", 0, 0, 0.4054], ["O", "2b", 0, 0, 0.5], ["O", "4e", 0, 0, 0.3198], ["O", "8g", 0, 0.5, 0.0848]]}}, "notes_on_the_results": {"notes": ["Through its 12 O, Ca shares faces with 4 Ca and 8 Ta, and corners with 4 Ca. Through its 6 O, Ta shares faces with 4 Ca, and corners with 5 Ta (Ta–O–Ta 167 to 180°). That count leaves out K.", "The relaxed crystal is itself among the listed phases, one from Alexandria.", "No moments survive from a start with parallel spins.", "The band gap is indirect, from the zone-boundary point k = (0.5, 0.5, 0) to Γ. The least direct gap lies at Γ. Here k is in the reciprocal axes of the conventional cell."]}, "run_times": {"relaxation_and_ground_state": ["The learned potential PET-MAD, first guess at the structure, which DFT may not use (12 atoms): 10 s on 4 vCPUs (Intel Xeon).", "r²SCAN single point, 3 runs (12 atoms): from 4 s (49 k-points) to 6 s (256 k-points) on 4 vCPUs, summing to 15 s.", "r²SCAN relaxation (12 atoms, 64 k-points, 6 steps): 5 s on 16 vCPUs (AMD EPYC).", "r²SCAN single point with band energies, 3 runs (12 atoms, 64 k-points): from 10 s (bands at 56 k-points) to 12 s (bands at 16 k-points) on 4 vCPUs (Intel Xeon), summing to 32 s.", "r²SCAN+SOC single point with band energies (12 atoms, 49 k-points, bands at 8 k-points): 10 s on 4 vCPUs (AMD EPYC 9R45).", "Together these used 5.8 vCPU-minutes."]}}